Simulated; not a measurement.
{"formula": "MgTe2O5", "space_group": "Pbcn", "property": "doping limits", "method": {"name": "r²SCAN supercells of the charged native defects, at one k-point, corrected for their size, and set against HSE06's band edges", "program": "VASP 6.6.1, with our DFT code for the band edges and the permittivity, and pydefect 0.10.1 for the correction", "known_error": "Where two crystals' limits differed by 0.75 eV or more, the one with the lower value had reached the higher measured carrier density in 26 of 26 p-type pairs, mostly against three oxides, and 36 of 47 n-type ones, and in wide gaps the limits can be too hopeful by 0.7 eV or more."}, "notes": ["The limits are from vacancies of Mg, Te and O; interstitial Mg, Te and O; the antisites O on Mg, O on Te, Mg on O, Te on O, Te on Mg and Mg on Te. Net charges are in brackets, with any spin. With its electrons paired, each is taken at its usual charges, or, if it has none, at growing charges of both signs, up to one that is too great for it, and beyond 4 only as far as its ions' full charges lead. Unpaired electrons are tried where one of those states has a level for them. A listed state needn't be the defect's stable one anywhere in the gap, and at a high charge may include carriers that the host traps beside it. The supercell has 128 atoms, and its images lie 12.9 Å apart. There, at one mean-value k-point, away from Γ, VASP relaxed 112 defect structures with PBEsol, and then, with r²SCAN, each defect's best at each charge that it held. A relaxation stops, often at its first step in the second functional, once it is predicted to gain under 4 meV more in the first or 8 meV in the second, and that gain is counted. One that runs out of steps may have up to 50 meV left. The size correction (after Kumagai and Oba) uses a static permittivity of 8 to 21 by axis.", "A limit is the Fermi level at which the first of these native defects costs nothing, and says nothing of whether a dopant dissolves or is shallow.", "The remaining notes are on the crystal's structure and ground state.", "The gap in r²SCAN is typically 20 to 30% too narrow, by our tests."], "caution": "Some of these results are doubtful; see the notes after them.", "structure": {"cell": {"a": 7.291, "b": 10.697, "c": 5.988}, "sites": [["Mg", "4c", 0, 0.0574, 0.25], ["Te", "8d", 0.1347, 0.3455, 0.009], ["O", "4c", 0, 0.4372, 0.25], ["O", "8d", 0.1485, 0.066, 0.5504], ["O", "8d", 0.1897, 0.2051, 0.1832]], "relaxed_in": "r²SCAN", "starting_structure": "a measured one from the Crystallography Open Database"}, "values": {"host_band_gap_eV": 3.37, "p_type_limit_above_valence_band_eV": 0.19, "n_type_limit_below_conduction_band_eV": 1.19, "growth_for_these_limits": "the best for each doping"}, "ground_state": {"method": "r²SCAN", "program": "our DFT code", "energy_above_hull_meV_per_atom": 10, "magnetic_order": "none"}, "notes_on_the_results": {"notes": ["Aligned by the mean electrostatic potential, HSE06's valence-band top lies 0.41 eV below r²SCAN's, and its conduction-band bottom 0.24 eV above r²SCAN's, whose gap is 2.72 eV with the supercell's settings. These values leave out spin–orbit coupling, which narrows the ground state's gap by 0.05 eV. The chemical potentials are bounded by the crystal's competing phases, calculated in our DFT code with r²SCAN at 0 K, and by O₂ at 1000 K and 1 bar, with free energies from CODATA and the NIST-JANAF tables. Any lower form of its own formula is ignored. These energies put the crystal 11 meV per atom above its competing phases of other formulas, which is within the functional's error, so it is taken as level with them, which narrows the chemical potentials' range or fixes them.", "p-type limit: 0.19 eV, counted from the valence-band top into the gap. With the Fermi level there, Te on Mg (2+) costs nothing. This is with chemical potentials, counted from the elements at 0 K, of −5.46 eV for Mg, −0.97 eV for Te and −1.10 eV for O, in equilibrium with O₂ gas at 1000 K and 1 bar, solid TeO₂ from the Materials Project and solid Mg₂Te₃O₈ from the Materials Project.", "In that growth, with the Fermi level at the valence-band top, the formation energies, in the order in which the donors would pin it, are −0.38 eV for Te on Mg (2+), −0.36 eV for the O vacancy (2+), 1.09 eV for Mg on O (4+), 0.80 eV for interstitial Mg (2+), 2.80 eV for Te on O (6+), 1.93 eV for interstitial Te (4+), 3.07 eV for Te on O (5+, spin 1/2), 1.97 eV for Mg on O (3+, spin 1/2), 2.78 eV for Te on O (4+), 0.77 eV for the O vacancy (+, spin 1/2), 3.04 eV for interstitial Te (3+, spin 1/2), 2.48 eV for Mg on O (2+), 3.73 eV for Te on O (3+, spin 1/2), 3.88 eV for Te on O (2+), 2.51 eV for Te on Mg (+, spin 1/2), 2.73 eV for interstitial Mg (+, spin 1/2), 7.04 eV for O on Te (2+), 4.62 eV for Te on O (+, spin 1/2) and 6.06 eV for O on Te (+, spin 1/2). Where a defect costs more at a greater charge, by these energies it never takes that charge with the Fermi level in the gap. Te on Mg (2+) has 6 O at 2.07 to 2.25 Å, where Mg had 6 O at 2.08 to 2.14 Å.", "n-type limit: 1.19 eV, counted from the conduction-band bottom into the gap. With the Fermi level there, O on Mg (4−) costs nothing. This is with chemical potentials, counted from the elements at 0 K, of −4.98 eV for Mg, 0.00 eV for Te and −1.59 eV for O, in equilibrium with elemental Te, solid TeO₂ from the Materials Project and solid Mg₂Te₃O₈ from the Materials Project.", "In that growth, with the Fermi level at the conduction-band bottom, the formation energies, in the order in which the acceptors would pin it, are −4.74 eV for O on Mg (4−), −2.31 eV for the Mg vacancy (2−), −1.60 eV for interstitial O (2−), −2.82 eV for the Te vacancy (4−), −1.39 eV for Mg on Te (2−), −0.96 eV for the Te vacancy (3−, spin 1/2), −1.05 eV for O on Te (4−), −0.65 eV for Te on O (4−), −0.68 eV for O on Te (6−), −0.02 eV for O on Te (3−, spin 1/2), 0.50 eV for Te on O (3−, spin 1/2), 1.05 eV for Mg on O (4−), 0.83 eV for O on Mg (2−), 0.94 eV for Te on O (2−), 1.97 eV for Mg on O (3−, spin 1/2), 2.43 eV for O on Te (2−), 3.37 eV for Mg on O (2−), 2.25 eV for Te on O (−, spin 1/2), 4.52 eV for O on Te (−, spin 1/2) and 4.66 eV for Mg on O (−, spin 1/2). Where a defect costs more at a greater charge, by these energies it never takes that charge with the Fermi level in the gap. O on Mg (4−) has 2 Te at 1.99 to 2.02 Å, where Mg had 6 O at 2.08 to 2.14 Å (of which 6 O are now 2.60 to 4.73 Å away), and lies 3.0 Å off the site, and one O atom has moved 1.3 Å off its site.", "HSE06 often falls short in a gap this wide. DD-RSH-CAM, a hybrid whose exact exchange follows the crystal's screening in r²SCAN, puts the band edges 4.3 eV apart, by our DFT code and without spin–orbit coupling. In oxides that is often 0.5 eV or more too wide. With its edges in place of HSE06's, the same defects would give a p-type limit of 0.76 eV and an n-type limit of 1.50 eV. In our tests on four oxides and nitrides, published n-type limits lay within about 0.2 eV of DD-RSH-CAM's, and three p-type ones between the two hybrids'.", "Interstitial Te (6+), interstitial Te (5+), O on Mg (2+), O on Mg (+), O on Te (4+), O on Te (3+), Te on Mg (4+), Te on Mg (3+) and Mg on Te (−) are left out, since each doesn't hold that charge here, and takes electrons from the valence band or from distant atoms. O on Te (5−) is left out, since it doesn't hold that charge here, and gives electrons to the conduction band or to distant atoms. Whether a defect holds a charge was tested only in PBEsol or r²SCAN, so a state that is left out might be held with the Fermi level between r²SCAN's band edge and HSE06's. The p-type limit lies beyond r²SCAN's own band edge, so such a state could pin the Fermi level sooner. A hole or an electron in a wide orbital that is made of a band's own states is taken to move with that band's edge from r²SCAN to HSE06. The formation energies above include that change, which is 0.83 eV for O on Te (2+) and 0.24 eV for Te on Mg (+, spin 1/2)."]}, "run_times": {"this_property": ["Our DFT code, r²SCAN single point (32 atoms, 24 k-points): 17 s on 4 vCPUs (AMD EPYC).", "Our DFT code, HSE06 single point with band energies (32 atoms, 24 k-points, bands at 1 k-point): 3.0 min on 16 vCPUs (AMD EPYC).", "Our DFT code, r²SCAN single point with band energies (32 atoms, 54 k-points, bands at 4 k-points): 11 s on 16 vCPUs (AMD EPYC).", "Our DFT code, r²SCAN DFPT Γ-point phonons, permittivity and Born charges with their ground state (32 atoms, 36 k-points, further k-points of its own for the field's response): 3.0 min on 16 vCPUs (Intel Xeon).", "pydefect, finite-size charge corrections, 151 runs: 2 to 5 s each on 4 vCPUs, summing to 7.0 min.", "Our DFT code, r²SCAN DFPT permittivity and Born charges with their ground state (32 atoms, 36 k-points, further k-points of its own for the field's response): 56 s on 16 vCPUs (Intel Xeon).", "Our DFT code, RPA@r²SCAN dielectric matrix at one q-point with its ground state (32 atoms, 2 k-points, 1,948 empty bands, 150 eV screening cutoff): 2.1 min on 16 vCPUs (AMD EPYC).", "Our DFT code, DD-RSH-CAM single point (32 atoms, 24 k-points): 3.3 min on 16 vCPUs (AMD EPYC).", "Our DFT code, DD-RSH-CAM's screened stand-in single point with band energies (32 atoms, 24 k-points, bands at 1 k-point): 3.8 min on 16 vCPUs (AMD EPYC).", "Its runs, timed or not, include those on the perfect crystal, and any on an element, but not those behind its hull of competing phases."]}}